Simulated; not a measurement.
{"formula": "TiV3(PO4)6", "space_group": "R3", "property": "refractive index and optical absorption", "method": {"name": "r²SCAN+U by independent particles, moved to HSE06's gap, without excitons, local fields, phonons or spin–orbit coupling", "program": "dft", "known_error": "We have no test on magnets, and in our tests on 54 other crystals with direct gaps over 1.2 eV, it missed the refractive index measured below the gap by 3% on average."}, "notes": ["HSE06 can hold up moments and open a false gap in a compound that is really a metal, as many with one d electron or a mixed valence are.", "The onsets share the error of HSE06's gap. In our tests on seven magnetic oxides of Ti or V, HSE06's gap was 0.9 to 2.2 eV wider than the measured one.", "Coordinates of k are in the reciprocal axes of the conventional cell.", "The remaining notes are on the crystal's structure and ground state.", "r²SCAN+U can choose the wrong magnetic order, or give one to a crystal that really has none.", "A U can give moments to a compound with one d electron that really has none, as it does the metal SrVO₃, and VO₂, whose ions really pair."], "caution": "Some of these results are doubtful; see the notes after them.", "structure": {"cell": {"a": 8.379, "c": 21.439}, "sites": [["Ti", "3a", 0, 0, 0.0004], ["V", "3a", 0, 0, 0.2209], ["V", "3a", 0, 0, 0.4986], ["V", "3a", 0, 0, 0.7181], ["P", "9b", 0.0024, 0.2827, 0.1097], ["P", "9b", 0.0576, 0.673, 0.277], ["O", "9b", -0.0018, 0.8183, 0.5503], ["O", "9b", 0.0604, 0.2107, 0.0544], ["O", "9b", 0.0589, 0.2103, 0.7681], ["O", "9b", 0.0035, 0.8235, 0.2692], ["O", "9b", 0.153, 0.4875, 0.1179], ["O", "9b", 0.1791, 0.7286, 0.6181], ["O", "9b", 0.1541, 0.4816, 0.8363], ["O", "9b", 0.1841, 0.7283, 0.3334]], "relaxed_in": "r²SCAN+U (U = 1.4 eV on Ti and 1 eV on V)", "starting_structure": "a calculated one from the Materials Project"}, "values": {"refractive_index_at_long_wavelengths": 2.05, "electronic_permittivity": 4.22, "refractive_index_at_589_nm": 2.5, "refractive_index_at_589_nm_by_polarisation": {"across c": 2.47, "along c": 2.56}, "birefringence_at_long_wavelengths": 0.013, "birefringence_at_589_nm": 0.092, "abbe_number": null, "onset_of_direct_absorption_at_1_per_μm_eV": 2.08, "onset_above_band_gap_eV": 0.01, "onset_of_direct_absorption_at_10_per_μm_eV": 3.29, "direct_absorption_at_589_nm_per_μm": 5.9, "efficiency_of_an_ideal_solar_cell_0.5_μm_thick_by_direct_absorption_percent": 14.1}, "ground_state": {"method": "r²SCAN+U", "program": "dft", "energy_above_hull_meV_per_atom": 29, "magnetic_order": "ferromagnetic", "kind_of_order_is_decided_in_this_method": false}, "notes_on_the_results": {"notes": ["Every transition is moved up by 1.35 eV, which makes the least direct gap 2.08 eV, as in HSE06. That is also its band gap, to within 0.02 eV.", "The transition across r²SCAN+U's least direct gap, at a point near k = (0.34, −0.21, 0.32), is weak: its Kane energy 2|p|²/m is 0.03 eV, as a mean over polarisations (0.04 across c and 0.01 along c). The first transition at that point whose mean Kane energy is 1 eV or more lies 2.30 eV higher.", "Up to 9 eV, the mean ε₂, smoothed by 0.1 eV, has peaks of 1.1 at 2.2 eV, 6.3 at 3.8 eV, 2.8 at 5.3 eV and 2.5 at 7.6 eV.", "Light of 589 nm lies above the direct gap, so the index there is the real part of a complex one, which we haven't tested and which can change fast with the wavelength. The mean index doesn't rise from 656 nm to 486, where it is 2.24 and 2.06, so it has no Abbe number.", "Sunlight (AM1.5G) offers 13.1 mA/cm² above the band gap of 2.07 eV, of which a film 500 nm thick on a mirror, with no reflection at its front, absorbs 8.7. With only the radiative loss of a perfect absorber with that gap, a film's efficiency would be 14.1%. That is as uncertain as the absorption near the edge.", "The shift exceeds the gap that it corrects, so the strength of the absorption near the edge is uncertain. Where that absorption is strong, the index is uncertain too, even at long wavelengths. In a magnet one shift for all transitions is crude, and those within an ion's own shell, which colour many such crystals, are missing.", "The remaining notes are on the crystal's structure and ground state.", "The magnetic order is undecided, since the lowest states are too close to rank with confidence. The spins lie 8.4 Å or more apart and hardly couple, so they would be paramagnetic at all but the lowest temperatures."]}, "run_times": {"this_property": ["HSE06 single point with band energies (34 atoms, 16 k-points, bands at 5 k-points, spin-polarised): 2.5 min on 16 vCPUs (AMD EPYC).", "r²SCAN+U single point with independent-particle optics, 2 runs (34 atoms, 98 k-points, spin-polarised): 83 s (1 k-point for the optics, 63 empty bands) and 18 min (116 empty bands, k·p interpolation between the k-points) on 16 vCPUs (AMD EPYC).", "Together these used 5.9 vCPU-hours."]}}